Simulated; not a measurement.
{"formula": "Zr3RhAu2Al3", "space_group": "P-62m", "property": "electric field gradients and quadrupole couplings", "method": {"name": "r²SCAN", "program": "dft", "known_error": "These runs use's own PAW data, which differ from the ground state's."}, "notes": ["The gradients are for atoms at rest. Vzz is the tensor's principal value of largest size. A coupling is the size of eQVzz/h, for the isotope's tabulated quadrupole moment Q (Stone, IAEA, INDC(NDS)-0833, 2021).", "Spin–orbit coupling is left out, which can move the gradients at and beside Au. In our tests it moved some heavy elements' by next to nothing, and Bi's in Bi₂Se₃ by over half."], "caution": "Some of these results are doubtful; see the notes after them.", "values": {"sites": {"Zr": {"Vzz_1e21_V_per_m2": -5.3, "asymmetry": 0.68, "isotope": "91Zr", "quadrupole_coupling_size_MHz": 22.5, "highest_NQR_line_MHz": 6.29}, "Rh": {"Vzz_1e21_V_per_m2": -5.92, "asymmetry": 0.0}, "Au": {"Vzz_1e21_V_per_m2": -10.6, "asymmetry": 0.0, "Vzz_axis": "along c", "isotope": "197Au", "quadrupole_coupling_size_MHz": 141, "highest_NQR_line_MHz": 70.3}, "Al": {"Vzz_1e21_V_per_m2": -1.28, "asymmetry": 0.41, "isotope": "27Al", "quadrupole_coupling_size_MHz": 4.52, "highest_NQR_line_MHz": 1.32}}}, "structure": {"cell": {"a": 6.753, "c": 4.12}, "sites": [["Zr", "3f", 0.4082, 0, 0], ["Rh", "1a", 0, 0, 0], ["Au", "2d", "1/3", "2/3", 0.5], ["Al", "3g", 0.7604, 0, 0.5]], "relaxed_in": "r²SCAN", "starting_structure": "a calculated one from the Alexandria database"}, "ground_state": {"method": "r²SCAN", "program": "dft", "energy_above_hull_meV_per_atom": 0, "magnetic_order": "none"}, "notes_on_the_results": {"notes": ["By Löwdin's projections in the DFT code, Au's d orbitals hold 9.45 electrons, and dxy + dx²−y² − (dxz + dyz)/2 − dz² is +0.01, with z along the axis of Vzz. These counts move charge from anions to cations, so they compare only between sites with like neighbours, and to about 0.03 electron. A positive imbalance makes Vzz more positive, but uneven p orbitals, which aren't counted, often outweigh it.", "The gradient at Au is less sure than the known error says. Those of linear gold(I) were 11 to 38% too small, and those of square-planar gold(III) up to 1.9 mm/s off, most of all where the measured one is near zero.", "At Zr, Rh and Al, a coarser mesh of k-points may change the gradient by up to a quarter, or by 0.04 × 10²¹ V/m² where it is small."]}, "run_times": {"this_property": ["r²SCAN single point with electric field gradients (9 atoms, 2,880 k-points): 40 s on 4 vCPUs (Intel Xeon).", "r²SCAN single point with electric field gradients on a coarser k-mesh as a check (9 atoms, 1,600 k-points): 94 s on 4 vCPUs (Intel Xeon).", "r²SCAN single point (9 atoms, 768 k-points): 27 s on 4 vCPUs (AMD EPYC).", "Together these used 11 vCPU-minutes."]}}